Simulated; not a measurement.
{"title": "Electromigration barriers: the Ni vacancy on NiSi(010)", "crystal": {"formula": "NiSi", "structure": "MnP type", "space group": "Pnma (62)", "r²SCAN conventional cell's edges in Å, and its angles": [5.111, 3.344, 5.57, 90.0, 90.0, 90.0]}, "face": "An ideal cut, bare and relaxed, with no search for a reconstruction or segregation. It has Ni and Si outermost.", "method": "Plane-wave PAW DFT, in a periodic slab of 96 atoms, 8.3 Å thick, with its lowest layers held, about 15 Å of vacuum and a dipole correction, at the perfect crystal's lattice at 0 K, with no spin–orbit coupling or zero-point energy. The learned potential PET-MAD proposed the starting structures, and gives none of the values. Structures and vibrations are r²SCAN's, without spin, with 0.25 eV of Gaussian smearing and k-points about 0.19 Å⁻¹ apart. Energies are single points on an interpolated mesh that is twice as fine, extrapolated from 0.15 eV of smearing to none, each with a search for lower electronic and magnetic states at 0.28 Å⁻¹. PBEsol and RPBE take those structures, scaled to their own volumes of the crystal. The smooth cutoff's middle is 480 eV in r²SCAN and 360 eV in the others. The vibrations of form 2, form 4, form 5, the saddle of hop 1 and the saddle of hop 2 were run separately, in 56 minutes on an H100, and aren't among its listed runs.", "lab_check": "This method missed its lab check. The main method differed from 11 measured barriers of a metal's own adatom, on faces of Al, Cu, Ir, Rh and W, by 22% on average (9 too high), and gave no value for 1 more. Our limit for passing is 20%. Vacancies, formation energies and compounds' faces are unchecked.", "our_tests": "In r²SCAN, on pure metals, larger slabs moved 47 defects' easiest barriers on average by 5% of their mean size (0.29 eV at most, and 8 by over 10%), their formation energies by 10% (0.22 eV, and 22), and 39 activation energies by 4% (0.28 eV, and 7). Denser k-points moved barriers and activation energies by under 1% on average, and δD's prefactor by up to twofold. Compounds' faces weren't tested so. A search can miss a lower form or route. ", "about": "As this defect travels it carries 1 Ni atom the other way. A migration barrier is the highest saddle of the lowest route found on which the defect advances without end, over the lowest form that has the same atoms, which needn't lie on that route. How much it carries depends on its number too, so the activation energy adds its formation energy, with atoms taken from or given to the bulk. That is an effective energy at 300 °C, with the chemical potentials that the bulk's single defects set at the exact composition. δD is its number per area in equilibrium, with its vibrations' entropy, times its diffusion coefficient and an atom's volume, on a terrace with no steps or thermal expansion. Neither δD nor the activation energy is given where it forms for under 0.15 eV in this slab, since a face with so cheap a defect wouldn't stay as it was cut. Rates are from classical harmonic transition-state theory, with the forms in equilibrium with each other, and are poor for barriers under about 0.15 eV. All methods use r²SCAN's vibrations of all the free atoms, in which any mode under 1.0 THz counts as that, but for a saddle's unstable one. Diffusion is that of a walk on the listed hops. A hop with no prefactor of its own takes that of r²SCAN's limiting one, and a form with no vibrations of its own takes the entropy of r²SCAN's lowest. The walk's count of parallel paths can be threefold off. The temperatures stand for a working chip, an accelerated test and the hottest step in making its wiring, at zero pressure. The current's force isn't calculated here. Lengths are in Å, volumes in Å³, charges in e and moments in μB. Bader charges are rough, and are left out where the program found their basins unstable. In r²SCAN the Ni vacancy on (010) rests at 0 K as Si vacancy, Ni vacancy, Si on Ni's site and Ni adatom, which is 0.20 eV lower, and its barrier counts from there.", "search": {"about": "The potential tried hops of near atoms of either element into an empty site, and of two in a chain where one alone fell back. The defect had to stay within about 5 Å across, with at most three further misplaced atoms or empty sites, and no deeper than 1.6 Å. It sought no saddle over 7 eV. r²SCAN screened the likely hops by single points, and refined the lowest routes by climbing-image elastic bands.", "on the potential": {"forms": 80, "elastic bands": 390}, "in r²SCAN": {"single points": 48, "relaxations": 17, "elastic bands": 16}}, "supercell": [[10.2218, 5.5701, 0.0], [0.0, 11.1402, 0.0], [0.0, 0.0, 23.0]], "top layers of the clean face, in r²SCAN": {"Si": {"mean Bader charge": 0.37}, "Ni": {"mean Bader charge": -0.46}}, "forms, with energies over each method's lowest": [{"form": 1, "energy, eV": {"r²SCAN": 0.0, "PBEsol": 0.0, "RPBE": 0.02}, "in r²SCAN": {"parts": [{"part": "Si vacancy", "site's depth under the top": 0.0, "neighbours": {"Ni": "2 at 2.35, 1 at 3.48", "Si": "1 at 2.41, 1 at 2.56, 1 at 3.20"}, "neighbours in the perfect cell": {"Ni": "1 at 2.24, 1 at 2.27, 1 at 2.30, 1 at 2.39", "Si": "1 at 2.57"}, "neighbours' mean Bader charges": {"Ni": -0.53, "Si": 0.32}}, {"part": "Ni vacancy", "site's depth under the top": 0.1, "neighbours": {"Si": "1 at 1.03, 1 at 2.26, 1 at 2.36, 1 at 2.80", "Ni": "1 at 1.93, 1 at 2.64, 1 at 2.67"}, "neighbours in the perfect cell": {"Si": "1 at 2.22, 1 at 2.24, 2 at 2.27", "Ni": "1 at 2.62, 2 at 2.64"}, "neighbours' mean Bader charges": {"Si": 0.39, "Ni": -0.52}}, {"part": "Si on Ni's site", "site's depth under the top": 0.1, "neighbours": {"Ni": "1 at 2.36, 1 at 2.39, 1 at 2.81", "Si": "1 at 2.49, 1 at 2.57, 1 at 2.64"}, "Bader charge": 0.14}, {"part": "Ni adatom", "height over the top": 0.3, "straight beneath": "no atom", "neighbours": {"Si": "1 at 2.18, 1 at 2.25, 1 at 2.30, 1 at 2.36, 1 at 2.40", "Ni": "1 at 2.59, 1 at 2.61"}, "Bader charge": -0.5}], "the parts' distances from each other, from an antisite's lattice site": [2.27, 2.24, 3.48, 2.64, 1.93, 2.35], "other atoms far off any site, with that distance": [["Si", 1.03]], "structure": {"elements, in order": "Si24Ni24Si24Ni23", "positions": [[0.9138, 5.1061, 6.5], [3.4692, 3.2491, 6.5], [1.6417, 2.321, 8.172], [4.1971, 11.6043, 8.172], [0.9138, 5.1061, 9.8441], [3.4692, 3.2491, 9.8441], [0.9138, 10.6762, 6.5], [3.4692, 8.8192, 6.5], [1.6417, 7.8911, 8.172], [4.1971, 6.0341, 8.172], [0.9138, 10.6762, 9.8441], [3.4692, 8.8192, 9.8441], [6.0247, 10.6762, 6.5], [8.5801, 8.8192, 6.5], [6.7526, 7.8911, 8.172], [9.308, 6.0341, 8.172], [6.0247, 10.6762, 9.8441], [8.5801, 8.8192, 9.8441], [6.0247, 5.1061, 6.5], [8.5801, 14.3893, 6.5], [6.7526, 13.4613, 8.172], [9.308, 11.6043, 8.172], [6.0247, 5.1061, 9.8441], [8.5801, 14.3893, 9.8441], [0.0392, 1.7328, 6.5], [2.5947, 12.1925, 6.5], [2.5162, 4.5178, 8.172], [10.1826, 9.4074, 8.172], [0.0392, 1.7328, 9.8441], [2.5947, 12.1925, 9.8441], [0.0392, 7.3029, 6.5], [2.5947, 6.6224, 6.5], [2.5162, 10.0879, 8.172], [10.1826, 14.9776, 8.172], [0.0392, 7.3029, 9.8441], [2.5947, 6.6224, 9.8441], [5.1501, 7.3029, 6.5], [7.7056, 6.6224, 6.5], [7.6271, 10.0879, 8.172], [5.0717, 9.4074, 8.172], [5.1501, 7.3029, 9.8441], [7.7056, 6.6224, 9.8441], [5.1501, 12.873, 6.5], [7.7056, 12.1925, 6.5], [7.6271, 4.5178, 8.172], [5.0717, 3.8373, 8.172], [5.1501, 12.873, 9.8441], [7.7056, 12.1925, 9.8441], [1.6562, 2.3341, 11.5028], [4.1681, 11.5883, 11.5048], [0.8938, 5.116, 13.1106], [3.4549, 3.2659, 13.0505], [1.3393, 2.0084, 15.0302], [4.2005, 11.4909, 14.823], [1.6384, 7.8643, 11.5463], [4.2127, 6.0535, 11.5551], [0.8992, 10.7303, 13.1413], [3.4927, 8.6953, 13.1984], [1.6261, 7.9267, 14.7299], [2.3312, 4.4569, 15.0363], [6.7558, 7.8811, 11.5289], [9.2914, 6.0245, 11.4954], [6.0216, 10.7528, 13.1837], [8.6082, 8.8319, 13.1736], [6.7664, 8.024, 14.7503], [9.4743, 5.9898, 14.8795], [6.7637, 13.4653, 11.5299], [9.2565, 11.6078, 11.5085], [6.0276, 5.1747, 13.1693], [8.5067, 14.361, 13.2294], [5.8553, 14.3488, 14.7734], [9.2893, 11.4943, 14.7356], [2.5099, 4.5501, 11.4806], [10.1655, 9.405, 11.4645], [0.0451, 1.7584, 13.0852], [2.5869, 12.2267, 13.209], [10.2677, 9.4321, 14.6999], [2.5182, 10.0509, 11.5359], [10.1745, 14.9699, 11.5108], [-0.0045, 7.279, 13.1644], [2.601, 6.551, 13.1885], [2.4537, 10.0499, 14.6181], [10.1537, 14.9739, 14.625], [7.6044, 10.0753, 11.4884], [5.0709, 9.4206, 11.5134], [5.2319, 7.292, 13.1621], [7.7626, 6.6615, 13.216], [7.6, 10.0962, 14.6581], [5.0381, 9.4247, 14.6438], [7.6234, 4.5227, 11.5173], [5.0814, 3.8539, 11.5216], [5.1543, 12.8822, 13.1103], [7.7068, 12.2276, 13.1806], [7.5964, 4.6128, 14.6645], [3.6794, 2.5257, 15.0879]]}}}, {"form": 2, "energy, eV": {"r²SCAN": 0.09, "PBEsol": 0.13, "RPBE": 0.0}, "in r²SCAN": {"parts": [{"part": "Si vacancy", "site's depth under the top": 0.0}, {"part": "Ni vacancy", "site's depth under the top": 0.1}, {"part": "Si adatom", "height over the top": 0.68, "straight beneath": "no atom", "neighbours": {"Ni": "1 at 2.29, 1 at 2.59", "Si": "1 at 2.32, 1 at 2.35, 1 at 2.59"}}], "the parts' distances from each other": [2.27, 3.45, 1.63], "other atoms far off any site, with that distance": [["Ni", 0.87], ["Si", 0.79]], "its vibrations' entropy over form 1's, in k": -0.9, "its share of these defects at 300 °C": 0.05}}, {"form": 3, "energy, eV": {"r²SCAN": 0.2, "PBEsol": 0.12}, "in r²SCAN": {"parts": [{"part": "Si vacancy", "site's depth under the top": 0.0}, {"part": "Si on Ni's site", "site's depth under the top": 0.1}], "the parts' distances from each other, from an antisite's lattice site": [2.24], "other atoms far off any site, with that distance": [["Si", 1.26], ["Ni", 1.25], ["Si", 0.67]], "its vibrations' entropy over form 1's, in k": 1.4, "its share of these defects at 300 °C": 0.06}}, {"form": 4, "energy, eV": {"r²SCAN": 0.2, "PBEsol": 0.03, "RPBE": 0.16}, "in r²SCAN": {"parts": [{"part": "Ni vacancy", "site's depth under the top": 0.1}], "its vibrations' entropy over form 1's, in k": 0.3, "its share of these defects at 300 °C": 0.02}}, {"form": 5, "energy, eV": {"r²SCAN": 0.25, "RPBE": 0.2}, "in r²SCAN": {"parts": [{"part": "Si vacancy", "site's depth under the top": 0.0}, {"part": "Si on Ni's site", "site's depth under the top": 0.1}], "the parts' distances from each other, from an antisite's lattice site": [2.24], "other atoms far off any site, with that distance": [["Si", 1.04]], "its vibrations' entropy over form 1's, in k": 1.7, "its share of these defects at 300 °C": 0.03}}, {"form": 6, "energy, eV": {"r²SCAN": 0.43, "PBEsol": 0.36, "RPBE": 0.33}, "in r²SCAN": {"parts": [{"part": "Si vacancy", "site's depth under the top": 0.0}, {"part": "Si on Ni's site", "site's depth under the top": 0.1}], "the parts' distances from each other, from an antisite's lattice site": [2.27]}}, {"form": 7, "energy, eV": {"r²SCAN": 0.43, "PBEsol": 0.3, "RPBE": 0.42}, "in r²SCAN": {"parts": [{"part": "Ni vacancy", "site's depth under the top": 0.1}, {"part": "Ni vacancy", "site's depth under the top": 0.1}, {"part": "Ni adatom", "height over the top": -1.11, "straight beneath": "no atom", "neighbours": {"Si": "2 at 2.15, 1 at 2.32, 1 at 2.36", "Ni": "1 at 2.29, 1 at 2.53, 1 at 2.67, 1 at 2.71"}}], "dumbbell": "Ni and Si share Si's site, 2.32 Å apart.", "the parts' distances from each other": [2.64, 1.98, 1.93], "other atoms far off any site, with that distance": [["Si", 1.19]]}}, {"form": 8, "energy, eV": {"r²SCAN": 0.48, "PBEsol": 0.47, "RPBE": 0.38}, "in r²SCAN": {"parts": [{"part": "Si vacancy", "site's depth under the top": 0.0}, {"part": "Si on Ni's site", "site's depth under the top": 0.1}], "the parts' distances from each other, from an antisite's lattice site": [2.27], "other atoms far off any site, with that distance": [["Si", 1.44], ["Ni", 0.89], ["Si", 0.83]]}}, {"form": 9, "energy, eV": {"r²SCAN": 0.52, "PBEsol": 0.47, "RPBE": 0.47}, "in r²SCAN": {"parts": [{"part": "Ni vacancy", "site's depth under the top": 0.1}], "other atoms far off any site, with that distance": [["Si", 1.83], ["Ni", 0.78], ["Si", 0.66]]}}], "hops, with energies likewise": [{"hop": 1, "from form": 5, "to form": 3, "moves": ["Ni goes 1.4 Å, from Ni's site to off the sites"], "saddle, eV": {"r²SCAN": 0.42, "PBEsol": 0.34, "RPBE": 0.33}, "r²SCAN Vineyard prefactor from form 1, THz": 16.0}, {"hop": 2, "from form": 4, "to form": 5, "moves": ["Si goes 1.69 Å, from Si's site to Ni's site", "Si goes 1.12 Å, from Si's site to off the sites"], "saddle, eV": {"r²SCAN": 0.45, "PBEsol": 0.33, "RPBE": 0.39}, "r²SCAN Vineyard prefactor from form 1, THz": 18.0}, {"hop": 3, "from form": 7, "to form": 3, "moves": ["Si goes 1.34 Å, from Si's site to Ni's site"], "saddle, eV": {"r²SCAN": 0.52, "PBEsol": 0.37, "RPBE": 0.48}}, {"hop": 4, "from form": 6, "to form": 8, "moves": ["Ni goes 1.37 Å, from Ni's site to off the sites", "Si goes 1.28 Å, from Si's site to Ni's site", "Si goes 1.26 Å, from Si's site to off the sites"], "saddle, eV": {"r²SCAN": 0.56, "PBEsol": 0.5, "RPBE": 0.41}}, {"hop": 5, "from form": 4, "to form": 7, "moves": ["Ni goes 1.98 Å, from Ni's site to off the sites", "Si goes 1.27 Å, from Si's site to off the sites"], "saddle, eV": {"r²SCAN": 0.63, "PBEsol": 0.47, "RPBE": 0.55}}, {"hop": 6, "from form": 4, "to form": 9, "moves": ["Si goes 2.05 Å, from Si's site to off the sites"], "saddle, eV": {"r²SCAN": 0.65, "PBEsol": 0.51, "RPBE": 0.54}}, {"hop": 7, "from form": 5, "to form": 4, "moves": ["Ni goes 2.21 Å, from Ni's site to Ni's site", "Si goes 2.01 Å, from Ni's site to Si's site", "Si goes 1.23 Å, from off the sites to Si's site"], "saddle, eV": {"r²SCAN": 0.68, "PBEsol": 0.53, "RPBE": 0.53}, "r²SCAN Vineyard prefactor from form 1, THz": 18.0}, {"hop": 8, "from form": 4, "to form": 3, "moves": ["Ni goes 1.87 Å, from Ni's site to off the sites", "Si goes 1.68 Å, from Si's site to Ni's site", "Si goes 1.47 Å, from Si's site to off the sites"], "saddle, eV": {"r²SCAN": 0.69, "PBEsol": 0.53, "RPBE": 0.54}, "r²SCAN Vineyard prefactor from form 1, THz": 85.0}, {"hop": 9, "from form": 4, "to form": 8, "moves": ["Si goes 1.89 Å, from Si's site to Ni's site", "Ni goes 1.82 Å, from Ni's site to off the sites", "Si goes 1.53 Å, from Si's site to off the sites", "Si goes 1.15 Å, from Si's site to Ni's site"], "saddle, eV": {"r²SCAN": 0.73, "PBEsol": 0.67, "RPBE": 0.6}}, {"hop": 10, "from form": 4, "to form": 6, "moves": ["Si goes 2.29 Å, from Si's site to Ni's site"], "saddle, eV": {"r²SCAN": 0.78, "PBEsol": 0.65, "RPBE": 0.67}}], "directions": {"along [100]": {"the hops in one period of r²SCAN's route, each in some orientation and sense": [7, 2, 7, 2], "limiting hop": {"r²SCAN": 7, "PBEsol": 7, "RPBE": 7}, "migration barrier, eV": {"r²SCAN": 0.68, "PBEsol": 0.53, "RPBE": 0.53, "spread": "0.15 eV, or 26% of their mean size"}, "form 1 isn't on this route, whose barrier from its own lowest form is, in eV": {"r²SCAN": 0.48, "PBEsol": 0.5, "RPBE": 0.37}, "activation energy, with its formation, eV": {"r²SCAN": 0.86, "PBEsol": 0.88, "RPBE": 0.72, "spread": "0.16 eV, or 19% of their mean size"}, "log10 of δD, in cm³/s": {"100 °C": {"r²SCAN": -20.2, "PBEsol": -20.4, "RPBE": -18.4, "spread": 2.0}, "300 °C": {"r²SCAN": -16.1, "PBEsol": -16.3, "RPBE": -15.0, "spread": 1.3}, "400 °C": {"r²SCAN": -15.0, "PBEsol": -15.1, "RPBE": -14.1, "spread": 1.0}}, "limiting saddle, in r²SCAN": {"moving atoms": [{"element": "Ni", "off the straight line": 0.92, "neighbours": {"Si": "1 at 2.20, 1 at 2.24, 1 at 2.33, 1 at 2.36", "Ni": "1 at 2.54"}, "Bader charge": -0.52}, {"element": "Si", "off the straight line": 0.09, "neighbours": {"Ni": "1 at 2.26, 1 at 2.29, 1 at 2.36, 1 at 2.53", "Si": "1 at 2.64, 1 at 2.82"}, "Bader charge": 0.32}, {"element": "Si", "neighbours": {"Ni": "1 at 2.33, 1 at 2.36, 1 at 2.46, 1 at 2.62", "Si": "1 at 2.54, 1 at 2.83, 1 at 2.94"}, "Bader charge": 0.2}], "structure": {"elements, in order": "Si24Ni24Si24Ni23", "positions": [[0.9138, 5.1061, 6.5], [3.4692, 3.2491, 6.5], [1.6417, 2.321, 8.172], [4.1971, 11.6043, 8.172], [0.9138, 5.1061, 9.8441], [3.4692, 3.2491, 9.8441], [0.9138, 10.6762, 6.5], [3.4692, 8.8192, 6.5], [1.6417, 7.8911, 8.172], [4.1971, 6.0341, 8.172], [0.9138, 10.6762, 9.8441], [3.4692, 8.8192, 9.8441], [6.0247, 10.6762, 6.5], [8.5801, 8.8192, 6.5], [6.7526, 7.8911, 8.172], [9.308, 6.0341, 8.172], [6.0247, 10.6762, 9.8441], [8.5801, 8.8192, 9.8441], [6.0247, 5.1061, 6.5], [8.5801, 14.3893, 6.5], [6.7526, 13.4613, 8.172], [9.308, 11.6043, 8.172], [6.0247, 5.1061, 9.8441], [8.5801, 14.3893, 9.8441], [0.0392, 1.7328, 6.5], [2.5947, 12.1925, 6.5], [2.5162, 4.5178, 8.172], [10.1826, 9.4074, 8.172], [0.0392, 1.7328, 9.8441], [2.5947, 12.1925, 9.8441], [0.0392, 7.3029, 6.5], [2.5947, 6.6224, 6.5], [2.5162, 10.0879, 8.172], [10.1826, 14.9776, 8.172], [0.0392, 7.3029, 9.8441], [2.5947, 6.6224, 9.8441], [5.1501, 7.3029, 6.5], [7.7056, 6.6224, 6.5], [7.6271, 10.0879, 8.172], [5.0717, 9.4074, 8.172], [5.1501, 7.3029, 9.8441], [7.7056, 6.6224, 9.8441], [5.1501, 12.873, 6.5], [7.7056, 12.1925, 6.5], [7.6271, 4.5178, 8.172], [5.0717, 3.8373, 8.172], [5.1501, 12.873, 9.8441], [7.7056, 12.1925, 9.8441], [1.6316, 2.3853, 11.4717], [4.2044, 11.5607, 11.4543], [1.3918, 4.8402, 13.5378], [3.4311, 3.1613, 13.1414], [1.4791, 1.5674, 15.0021], [4.2314, 11.6879, 14.8027], [1.6359, 7.8959, 11.5017], [4.2166, 6.0561, 11.5348], [0.9051, 10.6883, 13.102], [3.4856, 8.8811, 13.2099], [1.6667, 8.1056, 14.7093], [3.839, 5.5763, 14.7294], [6.7263, 7.8503, 11.5677], [9.2557, 5.9996, 11.4831], [5.9776, 10.7272, 13.1189], [8.5958, 8.7531, 13.2084], [6.6863, 8.0508, 14.7819], [9.4313, 6.0202, 14.7933], [6.7669, 13.4809, 11.4991], [9.328, 11.6067, 11.4954], [5.987, 5.077, 13.2772], [8.6313, 14.3462, 13.1874], [6.8294, 13.4964, 14.7745], [9.4531, 11.0011, 14.1669], [2.5114, 4.5499, 11.5055], [10.1815, 9.4672, 11.6438], [0.0379, 1.6997, 13.0077], [2.5972, 12.1754, 12.9903], [12.7354, 9.2239, 15.0765], [2.5046, 10.0725, 11.4572], [10.1639, 14.962, 11.4634], [0.0797, 7.2915, 13.1634], [2.6135, 6.7069, 13.1572], [2.4574, 10.299, 14.7014], [10.1651, 15.0338, 14.6765], [7.6239, 10.0719, 11.5099], [5.0606, 9.3838, 11.4858], [5.0973, 7.2318, 13.2934], [7.6673, 6.627, 13.2712], [7.5229, 10.1131, 14.6116], [5.0137, 9.5379, 14.7015], [7.5973, 4.5088, 11.5376], [5.0605, 3.8521, 11.5068], [5.1526, 12.8623, 13.0625], [7.7205, 12.1967, 13.1413], [7.6548, 4.4951, 14.6839], [5.024, 3.6471, 14.7075]]}}}, "across [100]": "The search found no route that advances without end."}, "for reference, copper's vacancy on (111), calculated alike": {"migration barrier, eV": {"r²SCAN": 0.74, "PBEsol": 0.75, "RPBE": 0.63}, "activation energy, with its formation, eV": {"r²SCAN": 1.61, "PBEsol": 1.68, "RPBE": 1.35}}, "doubts": ["Some of these results are doubtful; see the notes after them."], "notes_on_the_results": {"doubts": ["The potential's search left paths untried or unsettled that might be lower.", "On the potential it also had a lower form that was too wide, deep or tangled to be followed.", "In r²SCAN the Ni adatom on (010) forms for under 0.15 eV, so in equilibrium this face wouldn't stay as it was cut.", "In r²SCAN the Si adatom on (010) forms for under 0.15 eV, so in equilibrium this face wouldn't stay as it was cut."]}, "run_times": ["r²SCAN relaxation of the crystal, and its stresses in each functional, in the DFT code (8 atoms): 118 s on 16 vCPUs (AMD EPYC).", "r²SCAN relaxation of the clean face in the DFT code (24 atoms): 18 s on 16 vCPUs (AMD EPYC).", "r²SCAN relaxation, 2 runs (95 to 96 atoms): 87 to 205 s each on 16 vCPUs (AMD EPYC 9755, Intel Xeon 6975P-C).", "r²SCAN single point, with a search for lower electronic states, in the DFT code, 5 runs (95 to 96 atoms): 24 to 35 s each on one H100.", "PBEsol single point, with a search for lower electronic states, in the DFT code, 17 runs (95 to 96 atoms): 124 to 1,329 s each on 16 vCPUs (AMD EPYC, Intel Xeon, Intel Xeon 6975P-C, Intel Xeon Platinum 8488C).", "RPBE single point, with a search for lower electronic states, in the DFT code, 16 runs (95 to 96 atoms): 138 to 470 s each on 16 vCPUs (AMD EPYC, AMD EPYC 9755, Intel Xeon, Intel Xeon 6975P-C).", "r²SCAN vibrations in the DFT code (96 atoms): 2,272 s on 16 vCPUs (AMD EPYC).", "search for forms and paths on a learned potential, 2 runs (95 atoms): 789 to 7,321 s each on 16 vCPUs (AMD EPYC, Intel Xeon).", "r²SCAN single points on proposed structures in the DFT code, 7 runs (95 atoms): 9 to 27 s each on one H100.", "r²SCAN relaxation, 16 runs (95 atoms): 12 to 19 s each on one H100.", "r²SCAN climbing-image elastic band in the DFT code, 13 runs (95 atoms): 30 to 100 s each on one H100.", "r²SCAN climbing-image elastic band in the DFT code, 3 runs (95 atoms): 1,293 to 2,544 s each on 16 vCPUs (Intel Xeon).", "r²SCAN single point, with a search for lower electronic states, in the DFT code, 16 runs (95 atoms): 367 to 1,122 s each on 16 vCPUs (AMD EPYC, AMD EPYC 9755, Intel Xeon, Intel Xeon 6975P-C, Intel Xeon Platinum 8259CL).", "PBEsol single point, with a search for lower electronic states, in the DFT code, 4 runs (95 atoms): 14 to 21 s each on one H100.", "r²SCAN vibrations, for some of the atoms, in the DFT code, 12 runs (95 atoms): 199 to 242 s each on one H100.", "r²SCAN single points on proposed structures in the DFT code, 2 runs (95 atoms): 361 to 407 s each on 16 vCPUs (AMD EPYC, Intel Xeon).", "RPBE single point, with a search for lower electronic states, in the DFT code, 5 runs (95 atoms): 14 to 27 s each on one H100."]}